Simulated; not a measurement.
{"formula": "Ti3AlC2", "space_group": "P6_3/mmc", "property": "the optical frequencies, with the atoms that move in each", "method": {"name": "lattice dynamics at Γ, starting from the crystal as relaxed in HSEsol", "program": "our DFT code", "run_in": "HSEsol", "as_run": ["Our DFT code calculated the vibrations at Γ from displacements in HSEsol, for the relaxed crystal. No second code here has checked a metal's vibrations in a hybrid."], "in_general": "The harmonic frequencies at the zone centre of the primitive cell are calculated in the ground state's own method and magnetic order, for a metal or an insulator. They leave out the longitudinal shift, anharmonicity and the rest of the zone, so they can't show that a crystal is stable. Against 15 or more crystals' measurements, r²SCAN's and HSE06's highest frequency was typically 2 or 3% off, more if soft. Our DFT code gives the force constants, or VASP the forces on displaced atoms, from which our own scripts take them. The scripts impose the crystal's symmetry and the acoustic sum rule, and find the modes."}, "caution": "Some of these results are doubtful; see the notes after them.", "structure": {"cell": {"a": 3.037, "c": 18.418}, "sites": [["Ti", "2a", 0, 0, 0], ["Ti", "4f", "1/3", "2/3", 0.1271], ["Al", "2b", 0, 0, 0.25], ["C", "4f", "1/3", "2/3", 0.5694]], "relaxed_in": "HSEsol", "starting_structure": "a calculated one from the Materials Project"}, "values": {"lowest_optical_vibration_at_Γ_in_cm⁻¹": 81, "highest_vibration_at_Γ_without_the_longitudinal_shift_in_cm⁻¹": 706}, "notes_on_the_results": {"notes": ["Our DFT code calculated the vibrations at Γ from displacements in HSEsol, for the relaxed crystal. No second code here has checked a metal's vibrations in a hybrid.", "Optical vibrations at Γ in cm⁻¹, each with the element that has the largest share of its kinetic energy: 81 (×2, 86% Ti), 122 (87% Ti), 133 (×2, 63% Al), 177 (×2, 84% Al), 193 (×2, 92% Ti), 209 (49% Ti), 213 (×2, 58% Ti), 287 (93% Ti), 297 (×2, 100% Ti), 298 (×2, 98% Ti), 298 (76% Al), 359 (53% Al), 416 (96% Ti), 433 (85% Ti), 576 (83% C), 591 (83% C), 656 (×2, 92% C), 658 (×2, 92% C), 661 (×2, 85% C), 663 (×2, 85% C), 702 (93% C), 706 (93% C).", "Each element's frequency in cm⁻¹, if one of its atoms moved in every primitive cell, all in step, with the other atoms held, as a root mean square over sites and directions: Ti 298, Al 219 and C 620. That leaves out the forces between an atom and its own copies, the nearest 3.0 Å away, so an atom that moved alone could be far faster. The root mean square of all the frequencies at Γ, with the three acoustic ones as zero, is 425 cm⁻¹."]}, "run_times": {"this_calculation": ["Our DFT code, HSEsol finite-difference Γ-point phonons with their ground state (12 atoms, 768 k-points): 24 min on 32 vCPUs (AMD EPYC).", "Our DFT code, r²SCAN single point with band energies (12 atoms, 507 k-points, bands at 162 k-points): 13 s on 16 vCPUs (Intel Xeon).", "Together these used 13 vCPU-hours."]}}